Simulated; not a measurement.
{"formula": "CrSbSe", "space_group": "P2_13", "property": "phonon spectrum", "method": {"name": "harmonic phonons by finite displacements in r²SCAN", "program": "The DFT code for the forces and phonopy 4.13 for the interpolation, with our own scripts for the force constants and sums", "known_error": "In our tests of r²SCAN on magnetic insulators, mostly with a U, the highest optical frequency at Γ, without any longitudinal shift, was typically 1% from the measured one and at worst 35% (17 crystals), and the entropy, which lacks the spins' part, up to 22% too low (4)."}, "notes": ["The force constants are from frozen waves at 4 distinct wavevectors, on a superlattice that is at least 12 Å across.", "The LO–TO splitting is from Born charges and ε∞ found by perturbation theory with PBEsol+U, on the crystal as relaxed in PBEsol+U, with a U of 2.8 eV on Cr, so the longitudinal modes and the highest frequency are less sure than the rest.", "The sums over the modes are given whether or not the crystal survives to each temperature, and leave out anharmonicity, thermal expansion and the spins' part.", "An instability between the calculated wavevectors could be missed, as could a weak one to a uniform strain.", "The Debye temperature is that of a Debye spectrum with the same mean frequency, and can lie far from the usual one, which rests on the sound waves.", "The dispersion's lines are in the reciprocal axes of the conventional cell, and run from Γ up to the wave that doubles the primitive cell. A point with * is interpolated, which is least sure for the lowest branches, and can make a real mode imaginary. At ζ = 0 the longitudinal modes have their shift for that direction.", "The values leave out spin–orbit coupling.", "The remaining notes are on the crystal's structure and ground state.", "r²SCAN can choose the wrong magnetic order, or give one to a crystal that really has none."], "caution": "The crystal's structure or ground state is in some doubt; see the notes after the results.", "values": {"has_imaginary_modes": false, "highest_frequency_cm-1": 247, "optical_frequencies_at_gamma_cm-1": [84, 84, 84, 93, 93, 93, 119, 119, 119, 142, 142, 142, 150, 150, 153, 153, 153, 199, 208, 208, 208, 212, 219, 219, 219, 233, 233, 233, 235, 235, 247, 247, 247], "frequencies_at_zone_boundary_cm-1": {"X": [60, 60, 63, 63, 100, 100, 104, 104, 107, 107, 110, 110, 132, 132, 134, 134, 146, 146, 153, 153, 203, 203, 208, 208, 223, 223, 231, 231, 232, 232, 238, 238, 242, 242, 243, 243], "M": [82, 82, 84, 84, 94, 94, 96, 96, 103, 103, 110, 110, 131, 131, 137, 137, 146, 146, 146, 146, 204, 204, 207, 207, 232, 232, 232, 232, 234, 234, 236, 236, 242, 242, 243, 243], "R": [90, 90, 90, 90, 92, 92, 92, 92, 102, 102, 102, 102, 136, 136, 136, 136, 150, 150, 150, 150, 205, 205, 205, 205, 234, 234, 234, 234, 237, 237, 237, 237, 243, 243, 243, 243]}, "dispersion_cm-1": {"(ζ, 0, 0)": {"ζ = 0": [0, 0, 0, 84, 84, 85, 93, 93, 93, 119, 119, 119, 142, 142, 143, 150, 150, 153, 153, 154, 199, 208, 208, 208, 212, 219, 219, 220, 233, 233, 233, 235, 235, 247, 247, 247], "ζ = 1/4*": [33, 34, 61, 79, 85, 90, 96, 97, 99, 113, 114, 114, 139, 139, 142, 144, 146, 149, 152, 153, 200, 205, 207, 208, 217, 223, 225, 225, 232, 234, 235, 236, 238, 245, 246, 246], "ζ = 1/2": [60, 60, 63, 63, 100, 100, 104, 104, 107, 107, 110, 110, 132, 132, 134, 134, 146, 146, 153, 153, 203, 203, 208, 208, 223, 223, 231, 231, 232, 232, 238, 238, 242, 242, 243, 243]}, "(ζ, ζ, 0)": {"ζ = 0": [0, 0, 0, 84, 84, 85, 93, 93, 93, 119, 119, 119, 142, 142, 143, 150, 150, 153, 153, 154, 199, 208, 208, 208, 212, 219, 219, 220, 233, 233, 233, 235, 235, 247, 247, 247], "ζ = 1/4*": [47, 53, 77, 85, 87, 92, 94, 94, 106, 107, 111, 113, 135, 137, 138, 143, 145, 148, 149, 153, 202, 205, 206, 208, 221, 226, 228, 229, 232, 234, 236, 237, 238, 244, 244, 245], "ζ = 1/2": [82, 82, 84, 84, 94, 94, 96, 96, 103, 103, 110, 110, 131, 131, 137, 137, 146, 146, 146, 146, 204, 204, 207, 207, 232, 232, 232, 232, 234, 234, 236, 236, 242, 242, 243, 243]}, "(ζ, ζ, ζ)": {"ζ = 0": [0, 0, 0, 84, 84, 85, 93, 93, 93, 119, 119, 119, 142, 142, 143, 150, 150, 153, 153, 154, 199, 208, 208, 208, 212, 219, 219, 220, 233, 233, 233, 235, 235, 247, 247, 247], "ζ = 1/4*": [59, 61, 83, 89, 90, 90, 99, 99, 106, 106, 108, 108, 134, 136, 137, 142, 142, 149, 150, 150, 203, 205, 205, 207, 224, 228, 230, 232, 234, 235, 236, 239, 239, 243, 243, 244], "ζ = 1/2": [90, 90, 90, 90, 92, 92, 92, 92, 102, 102, 102, 102, 136, 136, 136, 136, 150, 150, 150, 150, 205, 205, 205, 205, 234, 234, 234, 234, 237, 237, 237, 237, 243, 243, 243, 243]}}, "density_of_states": {"bin_width_cm-1": 20, "percent_of_modes": [0, 1, 2, 5, 14, 12, 9, 13, 0, 0, 12, 23, 10]}, "mean_frequency_cm-1": 163, "mean_frequency_by_element_cm-1": {"Cr": 210, "Sb": 125, "Se": 154}, "debye_temperature_of_the_mean_frequency_K": 313, "widest_gap_cm-1": 45, "branch_groups": [{"branches": 12, "range_cm-1": [0, 119], "kinetic_energy_percent": {"Sb": 65, "Se": 22, "Cr": 14}}, {"branches": 8, "range_cm-1": [128, 154], "kinetic_energy_percent": {"Se": 69, "Sb": 24}}, {"branches": 16, "range_cm-1": [199, 247], "kinetic_energy_percent": {"Cr": 61, "Se": 24, "Sb": 14}}], "zero_point_energy_meV_per_atom": 30.4, "vibrational_free_energy_meV_per_atom": {"50 K": 30, "100 K": 26, "200 K": 7, "298 K": -23, "600 K": -158, "1000 K": -396}, "vibrational_entropy_J_per_K_mol_atoms": {"50 K": 3.2, "100 K": 11.2, "200 K": 24.6, "298 K": 33.8, "600 K": 50.7, "1000 K": 63.3}, "isochoric_heat_capacity_J_per_K_mol_atoms": {"50 K": 7.1, "100 K": 16.0, "200 K": 22.0, "298 K": 23.5, "600 K": 24.6, "1000 K": 24.8}, "isochoric_specific_heat_at_298_K_J_per_g_K": 0.279, "mean_on_site_force_constant_N_per_m": {"Cr": 144, "Sb": 132, "Se": 122}, "rms_displacement_along_one_axis_at_298_K_Å": {"Cr": 0.077, "Sb": 0.079, "Se": 0.079}, "rms_displacement_along_one_axis_at_0_K_Å": {"Cr": 0.042, "Sb": 0.036, "Se": 0.04}}, "structure": {"cell": {"a": 6.403}, "sites": [["Cr", "4a", 0.2627, 0.2627, 0.2627], ["Sb", "4a", 0.6282, 0.6282, 0.6282], ["Se", "4a", 0.866, 0.866, 0.866]], "relaxed_in": "r²SCAN", "starting_structure": "a calculated one from the Alexandria database"}, "ground_state": {"method": "r²SCAN", "program": "dft", "energy_above_hull_meV_per_atom": 95, "magnetic_order": "ferromagnetic"}, "notes_on_the_results": {"notes": ["The optical frequencies at Γ are without the shift of the longitudinal modes, which takes none above the highest.", "The zone's boundary is listed only where a wave doubles the cell. The softest mode there has 54% of its kinetic energy on Sb, 29% on Se and 17% on Cr, and moves the atoms mostly across the wavevector. Sb moves furthest.", "The forces are those of its calculated ferromagnetic order at 0 K.", "The remaining notes are on the crystal's structure and ground state.", "Without a U, the gap in r²SCAN of a compound with moments on an open d shell can be several times too narrow."]}, "run_times": {"this_property": ["r²SCAN single point (12 atoms, 256 k-points, spin-polarised): 55 s on 4 vCPUs (AMD EPYC).", "r²SCAN single point, 28 runs (spin-polarised): from 75 s (12 atoms, 256 k-points) to 5.4 min (24 atoms, 128 k-points) on 16 vCPUs, summing to 90 min.", "PBEsol+U single point, 14 runs (12 atoms, spin-polarised): from 7 s (3×3×3 k-mesh, light settings) to 25 s (250 k-points) on 4 vCPUs (AMD EPYC), summing to 3.6 min.", "PBEsol+U search for the lowest filling of the orbitals, 2 runs (12 atoms, 3×3×3 k-mesh, spin-polarised, light settings): 9 to 30 s each on 4 vCPUs (AMD EPYC).", "PBEsol+U relaxation (12 atoms, 5×5×5 k-mesh, spin-polarised, 5 steps): 11 s on 16 vCPUs (AMD EPYC).", "PBEsol+U single point with band energies, 3 runs (12 atoms, 250 k-points, spin-polarised): from 33 s (bands at 20 k-points) to 45 s (bands at 29 k-points) on 4 vCPUs (AMD EPYC), summing to 2.0 min.", "PBEsol+U DFPT permittivity and Born charges with their ground state (12 atoms, 250 k-points, further k-points of its own for the field's response, spin-polarised): 55 s on 16 vCPUs (AMD EPYC).", "phonopy, phonon spectrum and thermal properties from given force constants (12 atoms): 2 s on 4 vCPUs (Intel Xeon).", "phonopy, phonon density of states from given force constants (12 atoms): 2 s on 4 vCPUs (Intel Xeon).", "phonopy, phonon dispersion from given force constants (12 atoms): 2 s on 4 vCPUs (Intel Xeon).", "Together these used 25 vCPU-hours."]}}